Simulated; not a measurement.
{"property": "core-level binding energies and their shifts (XPS)", "surface": "bare Ta(110)", "species": "What this step leaves on the surface.", "step": "Further dissociation, on bare Ta(110): first SiH₂Cl₂ dissociates at its bond to Cl; and in this step the fragment gives Cl to the face", "equation": "SiH₂Cl* → SiH₂* + Cl*", "notation": "A star marks what is bound to the surface.", "molecules": ["SiH₂Cl₂, dichlorosilane (DCS)"], "structure_from": "r²SCAN+rVV10 in our DFT code relaxed it, after a search with a learned potential. In that functional the step's energy is -1.33 eV, where a negative one is downhill. That doesn't show that the step occurs, and the product may have lower forms.", "series": ["Core levels after a step on several surfaces: first SiH₂Cl₂ dissociates at its bond to Cl; and in this step the fragment gives Cl to the face, changing the surface", "Core levels after a step on bare Ta(110): SiH₂Cl₂ loses one Cl after another, the first as it arrives from the gas, changing the number of ligands already lost"], "slab": "The slab was cut from the bulk crystal, with 4 atomic layers. The lowest 2 are held at the bulk's places. Here its cell has 64 Ta, Si, 2 H and 2 Cl in all, on 1.23 nm², which makes 0.81 of the added species per nm².", "definition": "A binding energy is the energy that takes one electron out of that atom's core shell, with the other electrons relaxed and the nuclei held, as in the main line of an X-ray photoelectron spectrum (XPS). It counts from the Fermi level. For a shift from a gas, the clean face's work function is added. A shift is this line less the other, so that a positive one is a higher binding energy. Its initial-state part is the change in the depth of the shell's Kohn–Sham level without a hole, and its final-state part is the rest, which is negative where the hole is better screened. Satellites, multiplets and vibrations are left out.", "method": "Plane-wave PAW DFT in VASP 6.6.1, in r²SCAN, RPBE and PBEsol, all on that one structure, with a cutoff of 450 eV, real-space projectors, Gaussian smearing of 0.15 eV, a shifted 3×3 mesh, and the Coulomb kernel cut off across the vacuum. The PAW files are Ta_pv, Si_GW, H and Cl_GW. Each energy is the difference of two self-consistent total energies, with and without the hole (ΔSCF). The hole is spherical and has no spin, and the rest of the core is frozen. The runs have no spin. The electron goes to the Fermi level. Our own classical correction, for a charge and its mirror image with the calculated dipole, takes out the repulsion of the hole's periodic images. Charges are Bader's, from critic2, and count the hole's own. They're only a rough guide to a shift, since a hole makes its atom's basin swell, and the border between two atoms of one element moves easily. So a species' gain of Bader electrons overstates what the hole draws from the slab, most of all where its atom is bonded to the surface. A bond here is a distance within about 0.4 Å of the sum of two covalent radii. For H that is 0.3 Å, so a line's fragment may be named without an H that bridges to the surface.", "scale": "The calculation gives only differences, so each functional is made to match one measured line of each element, which no shift depends on: Si 2p3/2 at 107.1 eV in SiH4 gas (our estimate from the 107.3 eV that Ozaki et al., 2016 give for Si 2p, which we take for the doublet's centre); Cl 2p3/2 at 207.39 eV in HCl gas (as given by Beach, 1985); Ta 4f7/2 at 21.6 eV from the Fermi level in tantalum (as given by the X-Ray Data Booklet).", "known_errors": "Our lab check was on faces of metals, clean and with atoms or small molecules. r²SCAN missed 19 measured shifts of the substrate's own top atoms by 0.07 eV on average, or 20% of their mean size (RPBE by 0.06 eV and PBEsol by 0.06 eV), and by 0.1 at most, and had the right sign in 15 of the 15 of 0.2 eV or more. It missed 34 binding energies by 0.20 eV on average, or 0.05% (RPBE by 0.26 eV and PBEsol by 0.27 eV), and by 0.7 at most. In a change of those from one species or surface to another it missed by 0.29 eV, or 23% of the changes' mean size. That met our own marks. It had no case like this one, with such a species on this sort of substrate, so these values' errors may be larger. On the molecules by which we chose the PAW files, r²SCAN's shifts differed on average from those of all-electron PySCF, whose whole core relaxes, by 0.18 eV for Si (7%; 6 molecules; 0.11 eV in the final-state part alone), 0.09 eV for Cl (3%; 7 molecules; 0.03 eV in the final-state part alone) and 0.19 eV for Ta (6%; 3 molecules; 0.07 eV in the final-state part alone). In tests on Al, Cu or Ru, a line moved by 0.02 eV on average and 0.07 at most with the holes twice as far apart, at the same coverage (6 holes, in PBEsol); by 0.01 eV on average and 0.02 at most with a finer k-mesh (6 holes, in PBEsol); by 0.04 eV on average and 0.14 at most with a cutoff of 600 eV and exact projectors (6 holes, in r²SCAN). At the top of a tall species the holes' distance moved one by 0.11 eV. No thicker slab of a metal was tested. No shift of a surface species from a free molecule was checked against measurements, and such a one also has the error of the face's vacuum level. The lines are for this coverage, and include the field of the species in the other cells. In three PBEsol tests outside metals, a quarter of the coverage moved a line by 0.14 to 0.37 eV, or 14 to 27% of the species' change to the vacuum level. A line also depends on its structure: bonds 0.02 Å shorter moved one molecule's Hf 4f by 0.22 eV.", "substrate": {"about": "Its own lines are of a hole in a supercell of 64 atoms of the bulk crystal, at the slab's calculated lattice. The scales' crystals have lattices of their own, so even a pure metal's line can differ a little from the one that sets its scale.", "binding_energy_eV": {"Ta 4f7/2": {"r²SCAN": 21.57, "RPBE": 21.57, "PBEsol": 21.57}}, "clean_face's_work_function_eV": {"r²SCAN": 4.89, "RPBE": 4.66, "PBEsol": 4.88}, "work_function_with_the_species_in_r²SCAN_eV": 4.6}, "lines": [{"line": "Si 2p3/2", "atom": "Si1", "which_is": "Si in SiH2, bonded to 2 H, and to 3 Ta of the surface", "atoms_like_it_with_itself": 1, "bond_lengths_ang": {"H": [1.49, 1.65], "surface Ta": [2.55, 2.56, 2.69]}, "height_over_the_clean_face's_outermost_heavy_atom_ang": 1.9, "binding_energy_eV": {"r²SCAN": 98.81, "RPBE": 98.93, "PBEsol": 99.02}, "shifts": [{"from": "free SiH2Cl2's Si bonded to 2 H and 2 Cl", "eV": {"r²SCAN": -5.14, "RPBE": -5.1, "PBEsol": -4.83}, "initial-state_part_in_r²SCAN_eV": -1.46, "final-state_part_in_r²SCAN_eV": -3.68}], "in_r²SCAN": {"bader_charge_without_and_with_the_hole_e": [0.52, -0.21], "species'_gain_of_bader_electrons_with_the_hole": 1.12, "correction_for_the_hole's_images_already_included_eV": 0.0}}, {"line": "Cl 2p3/2", "atom": "Cl2", "which_is": "Cl, bonded to 3 Ta of the surface", "atoms_like_it_with_itself": 2, "bond_lengths_ang": {"surface Ta": [2.54, 2.58, 2.62]}, "height_over_the_clean_face's_outermost_heavy_atom_ang": 1.9, "binding_energy_eV": {"r²SCAN": 199.72, "RPBE": 199.73, "PBEsol": 199.75}, "shifts": [{"from": "free SiH2Cl2's Cl bonded to Si", "eV": {"r²SCAN": -1.85, "RPBE": -1.99, "PBEsol": -1.83}, "initial-state_part_in_r²SCAN_eV": 1.47, "final-state_part_in_r²SCAN_eV": -3.32}], "in_r²SCAN": {"bader_charge_without_and_with_the_hole_e": [-0.72, -0.17], "species'_gain_of_bader_electrons_with_the_hole": 0.48, "correction_for_the_hole's_images_already_included_eV": 0.0}}, {"line": "Ta 4f7/2", "atom": "Ta3", "which_is": "surface Ta bonded to H and 10 Ta, and to Si of the species", "atoms_like_it_with_itself": 1, "bond_lengths_ang": {"H": [1.91], "Ta": "2.81 to 3.39", "species Si": [2.55]}, "height_over_the_clean_face's_outermost_heavy_atom_ang": 0.1, "binding_energy_eV": {"r²SCAN": 21.97, "RPBE": 21.94, "PBEsol": 21.93}, "shifts": [{"from": "the substrate's own line", "eV": {"r²SCAN": 0.4, "RPBE": 0.37, "PBEsol": 0.36}, "initial-state_part_in_r²SCAN_eV": 0.44, "final-state_part_in_r²SCAN_eV": -0.04}], "in_r²SCAN": {"bader_charge_without_and_with_the_hole_e": [0.3, -0.47], "correction_for_the_hole's_images_already_included_eV": 0.0}}, {"line": "Ta 4f7/2", "atom": "Ta4", "which_is": "surface Ta bonded to 10 Ta, and to Cl and Si of the species", "atoms_like_it_with_itself": 1, "bond_lengths_ang": {"Ta": "2.81 to 3.44", "species Cl": [2.53], "species Si": [2.69]}, "height_over_the_clean_face's_outermost_heavy_atom_ang": 0.1, "binding_energy_eV": {"r²SCAN": 22.08, "RPBE": 22.04, "PBEsol": 22.03}, "shifts": [{"from": "the substrate's own line", "eV": {"r²SCAN": 0.51, "RPBE": 0.47, "PBEsol": 0.47}, "initial-state_part_in_r²SCAN_eV": 0.57, "final-state_part_in_r²SCAN_eV": -0.06}], "in_r²SCAN": {"bader_charge_without_and_with_the_hole_e": [0.29, -0.43], "correction_for_the_hole's_images_already_included_eV": 0.0}}, {"line": "Ta 4f7/2", "atom": "Ta5", "which_is": "surface Ta bonded to 10 Ta, and to Si of the species", "atoms_like_it_with_itself": 1, "bond_lengths_ang": {"Ta": "2.75 to 3.33", "species Si": [2.56]}, "height_over_the_clean_face's_outermost_heavy_atom_ang": 0.0, "binding_energy_eV": {"r²SCAN": 21.79, "RPBE": 21.77, "PBEsol": 21.77}, "shifts": [{"from": "the substrate's own line", "eV": {"r²SCAN": 0.22, "RPBE": 0.2, "PBEsol": 0.2}, "initial-state_part_in_r²SCAN_eV": 0.26, "final-state_part_in_r²SCAN_eV": -0.04}], "in_r²SCAN": {"bader_charge_without_and_with_the_hole_e": [0.1, -0.68], "correction_for_the_hole's_images_already_included_eV": 0.0}}, {"line": "Ta 4f7/2", "atom": "Ta6", "which_is": "surface Ta bonded to 10 Ta, and to Cl of the species", "atoms_like_it_with_itself": 5, "bond_lengths_ang": {"Ta": "2.81 to 3.42", "species Cl": [2.58]}, "height_over_the_clean_face's_outermost_heavy_atom_ang": 0.0, "binding_energy_eV": {"r²SCAN": 22.1, "RPBE": 22.06, "PBEsol": 22.07}, "shifts": [{"from": "the substrate's own line", "eV": {"r²SCAN": 0.53, "RPBE": 0.49, "PBEsol": 0.5}, "initial-state_part_in_r²SCAN_eV": 0.63, "final-state_part_in_r²SCAN_eV": -0.1}], "in_r²SCAN": {"bader_charge_without_and_with_the_hole_e": [0.06, -0.62], "range_of_the_like_atoms'_initial-state_shifts_from_this_one_eV": [-0.04, 0.04], "correction_for_the_hole's_images_already_included_eV": 0.0}}], "agreement_of_the_functionals": {"shifts_whose_sign_they_agree_on": 6, "shifts_whose_sign_they_disagree_on": 0, "their_mean_span": "0.10 eV, or 7% of the shifts' mean size"}, "clean_face's_top_atoms'_binding_energies_in_r²SCAN_eV": ["Ta bonded to 10 Ta, 0.0 Å deep: 21.91", "Ta bonded to 14 Ta, 2.2 Å deep: 21.58"], "structure": {"about": "In Å, with z along the outward normal. The atoms with lines are numbered, and the rest of the species and the slab's nearest atoms follow.", "cell_ang": [[11.41, 0.0, 0.0], [-3.803, 10.757, 0.0], [0.0, 0.0, 21.0]], "atoms": ["Si1 0.00 0.00 0.00", "Cl2 -4.55 -0.45 -0.05", "Ta3 -1.22 1.27 -1.84", "Ta4 1.65 1.09 -1.83", "Ta5 -0.24 -1.65 -1.95", "Ta6 -5.96 -1.59 -1.88", "H 0.18 -0.08 1.48", "H -1.26 1.07 0.06", "Cl 3.01 2.27 -0.06", "Ta 3.61 3.92 -1.89", "Ta -4.04 1.24 -1.87", "Ta -3.06 -1.58 -1.88", "Ta 4.56 1.17 -1.90", "Ta -1.19 -2.89 -4.20", "Ta 0.74 -4.26 -1.95", "Ta -6.89 -2.88 -4.20", "Ta -2.18 3.91 -1.91", "Ta 2.61 -1.55 -1.93", "Ta 0.71 -0.18 -4.16", "Ta -4.98 -0.19 -4.13", "Ta -4.98 -4.23 -1.96", "Ta -0.23 2.53 -4.19", "Ta 2.62 2.50 -4.13", "Ta -2.14 -0.19 -4.15", "Ta 0.66 3.89 -1.97", "Ta -2.11 -4.21 -1.94", "Ta 1.67 -2.87 -4.19", "Ta -7.83 -4.21 -1.94", "Ta -3.08 2.52 -4.18", "Ta -7.83 -0.19 -4.15", "Ta -4.03 -2.87 -4.19"]}, "run_times": ["the ground state of a slab in VASP, in PBEsol and then RPBE and then r²SCAN (69 atoms): 1,832 s on 16 vCPUs (AMD EPYC).", "a core hole of a slab in VASP, in PBEsol and then RPBE and then r²SCAN, 6 runs (69 atoms): 1,771 to 2,751 s each on 16 vCPUs (AMD EPYC, Intel Xeon)."]}